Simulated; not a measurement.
{"step": "Si–H + NH₃ → Si–NH₂ + H₂", "site": "a dangling bond on Si, backed by two O and one Si", "place": "1.4 Å into the amorphous SiO₂ from interface 1, strained Si₀.₇₅Ge₀.₂₅(110) under SiO₂", "stack": "SiO₂ on strained Si₀.₇₅Ge₀.₂₅(110)", "series": ["a molecule that takes the H off one passivated site (at H123, a dangling bond on Si, backed by two O and one Si) in a stack of SiO₂ on strained Si₀.₇₅Ge₀.₂₅(110), by the molecule", "the step X–H + NH₃ → X–NH₂ + H₂ (X is the site's own atom), at the dangling bonds in a stack of SiO₂ on strained Si₀.₇₅Ge₀.₂₅(110)", "X–H + NH₃ → X–NH₂ + H₂ (X is the site's own atom), at the dangling bond that H123 leaves in a stack of SiO₂ on Si(110), and in stacks of the same bonding, by the channel's share of Ge"], "model": "The clean cell has 231 atoms and is 10.9 × 11.5 Å in the plane. It repeats 19 Å of Si₀.₇₅Ge₀.₂₅ and 12 Å of amorphous SiO₂, with no vacuum. In the plane the Si₀.₇₅Ge₀.₂₅ has r²SCAN's lattice constant of Si (a = 5.444 Å). The alloy has its share of Ge in each plane, at random, but its atoms that bond to the film's anions are all Si, and so are those that bear H. Its band edges are those of a 16-atom cell, which in r²SCAN lay within 0.06 eV (about 10% of the gap) of the mean of six random 64-atom ones. The film is one small, fully bonded network of about 2.3 g/cm³, which stands in for the glass. The channel's atoms with one, two and three bonds to O number 10, 1 and 0 at interface 1, and 10, 0 and 0 at interface 2. The cell has the bonds of a model of SiO₂ on Si(110). That is one of 48 networks that were annealed by switching bonds under a model of springs, with six H atoms on chosen sorts of site. The learned potential PET-MAD relaxed the lowest, and r²SCAN chose among eight for a low energy, a clean gap, a small field in the channel and a usual density. The cell was aged until 47 anneals and pushes with PET-MAD proposed nothing that r²SCAN put 0.01 eV lower. r²SCAN then relaxed its atoms and its period. A real interface has many local structures, and this is only one.", "method": "Plane-wave PAW DFT in our DFT code, with waves that fade out about a cutoff of 510 eV and end at 561, the one k-point (¼, ¼, ¼) and 0.01 eV of Gaussian smearing. A model of springs sketched routes for this step, with its possible partners and the sides from which they meet. PET-MAD and another learned potential followed those, and proposed 4 routes. The meta-GGA r²SCAN took a single point at each one's top, and relaxed the ends of each, with all atoms free in a fixed lattice. It ran a climbing-image nudged elastic band of five inner images on 1 of them. The screened hybrid HSE06 then relaxed that route's ends and band again. The values in the double range-separated hybrid HISS are single points on HSE06's structures. The values in r²SCAN+rVV10 and the GGA RPBE are single points on r²SCAN's structures. The periodic images of each stage's fitted dipole are removed by this study's own model of layered dielectrics. Every functional's start, top and end were solved with a search for lower electronic states. This is one step at one site of one model, and another mechanism can be lower. The energies have no vibrations, tunnelling or temperature.", "known_errors": "Against 10 measured activation energies of H₂'s reaction with dangling bonds and of the H's loss, with zero-point terms, HSE06 was 0.35 eV off on average (16% of their size). That missed our marks, but beat predicting no change between like cases. The others' mean misses were: HISS 0.36 eV (17%), r²SCAN 0.39 eV (18%). At the Si and Ge of a channel, its barriers counted from H₂ in the gas were on average 0.33 eV too low (21%), and its energies to free an H atom 0.48 eV too high (18%). Some of the measured barriers count from H₂ dissolved in the oxide, which could move that first error by 0.1 eV (6%) either way. Those are all in Si, SiGe, SiC or SiO₂, and no other material's, passivant's or step's energy was checked. In 162 cases drawn at random, a wider search from another seed found a top over 0.1 eV lower in r²SCAN for 11, by up to 1.05 eV (65% of its barrier). In 124 cases, VASP's r²SCAN barrier on the same structures differed by 0.01 eV on average (0.9%).", "notes": ["In HSE06 and r²SCAN the program warned that an end may lie above its minimum, which would make the barrier from it too low.", "In HSE06 the path passes a well of at least 0.62 eV, so it is more than one step, and only one of its tops was climbed.", "In HSE06 the path dips at least 0.42 eV under its start on that side of the top, so the barrier from that dip is higher.", "In r²SCAN the path passes a well of at least 0.39 eV, so it is more than one step, and only one of its tops was climbed."], "conventions": "The reaction energy is the end's less the start's. Each is this route's own local minimum, with the reactants or the products side by side, and their lowest form can lie well under it. Atoms keep their numbers in the clean stack, but for added ones and the site's own H, which follow those, and z runs across the layers. Each near atom is given in one periodic image, so a bond may cross the cell's edge. An IAO charge is an atom's charge in our DFT code's intrinsic atomic orbitals.", "bonds_in_HSE06": {"broken": ["Si122–H232", "N233–H236"], "formed": ["Si122–N233", "H232–H236"]}, "barrier_eV": {"HSE06": 0.78, "HISS": 0.9, "r²SCAN": 0.86, "r²SCAN+rVV10": 0.86, "RPBE": 0.88}, "reverse_barrier_eV": {"HSE06": 0.79, "HISS": 0.91, "r²SCAN": 0.89, "r²SCAN+rVV10": 0.89, "RPBE": 0.88}, "reaction_energy_eV": {"HSE06": -0.01, "HISS": -0.01, "r²SCAN": -0.03, "r²SCAN+rVV10": -0.03, "RPBE": 0.0}, "eV over the neutral passivated site alone and NH₃ in the gas": {"start": {"HSE06": 0.49, "HISS": 0.39, "r²SCAN": 0.23, "r²SCAN+rVV10": -0.02, "RPBE": 1.06}, "top": {"HSE06": 1.27, "HISS": 1.29, "r²SCAN": 1.09, "r²SCAN+rVV10": 0.83, "RPBE": 1.93}, "end": {"HSE06": 0.48, "HISS": 0.38, "r²SCAN": 0.2, "r²SCAN+rVV10": -0.05, "RPBE": 1.06}}, "agreement_of_the_functionals": {"spread_of_the_barrier": "0.12 eV, or 15% of HSE06's barrier", "all_give_the_reaction_energy_one_sign": true}, "paths": {"HSE06": {"distance_along_it_angstrom": [0.0, 3.86, 7.85, 11.4, 16.53, 18.08, 20.7], "uncorrected_energy_eV": [0.0, 0.2, -0.42, 0.21, 0.82, 0.02, -0.01], "lengths_angstrom": {"Si122–H232": [1.48, 1.47, 1.51, 2.9, 2.98, 3.7, 2.78], "Si122–N233": [3.76, 3.1, 1.93, 1.86, 1.83, 1.69, 1.71], "H232–H236": [2.08, 3.45, 2.57, 3.23, 1.63, 0.75, 0.74], "N233–H236": [1.01, 1.01, 1.01, 1.02, 1.04, 2.3, 2.89]}}, "r²SCAN": {"distance_along_it_angstrom": [0.0, 3.88, 6.23, 9.56, 14.81, 16.36, 19.24], "uncorrected_energy_eV": [0.0, 0.05, 0.68, 0.29, 0.89, 0.03, -0.03], "lengths_angstrom": {"Si122–H232": [1.48, 1.5, 2.04, 2.91, 2.98, 3.75, 2.8], "Si122–N233": [3.74, 1.99, 1.87, 1.86, 1.83, 1.69, 1.71], "H232–H236": [2.07, 2.46, 2.75, 3.2, 1.58, 0.75, 0.74], "N233–H236": [1.01, 1.01, 1.02, 1.02, 1.05, 2.33, 2.89]}}}, "hydrogen's_vibrations_in_r²SCAN": {"moving_atoms_with_all_others_held": ["H232", "H236"], "harmonic_modes_per_cm": {"start": [755, 812, 865, 1225, 2196, 3458], "top": [559, 693, 806, 1188, 1246, 2769], "end": [303, 384, 530, 550, 621, 4391]}, "note": "The top's unstable mode needs atoms that are held here, so it isn't among these, and the top's zero-point term keeps a mode too many.", "zero_point_energy_to_add_eV": {"barrier": {"H": -0.127, "D": -0.09}, "reverse_barrier": {"H": 0.03, "D": 0.021}, "reaction_energy": {"H": -0.157, "D": -0.111}}}, "rates": {"about": "Estimates as (kT/h) exp(−barrier/kT), with any zero-point term above, and with no entropy or tunnelling. They are for atoms that already lie as at that end, so the supply of a reactant isn't in them. A barrier under 0.15 eV has none, nor has a path with no top between its ends, or an end that is held or that lies over a dip. The isotope ratio is from the harmonic partition functions of the modes above. An error of 0.1 eV is a factor of 18 at 125 °C, and of 6 at 400 °C.", "forward at 125 °C": {"log10_per_second": {"r²SCAN": 3.6, "r²SCAN+rVV10": 3.6, "RPBE": 3.4}, "spread_in_decades": 0.2, "rate_over_that_with_D_for_every_moving_H": 2.7}, "forward at 400 °C": {"log10_per_second": {"r²SCAN": 7.7, "r²SCAN+rVV10": 7.7, "RPBE": 7.5}, "spread_in_decades": 0.2, "rate_over_that_with_D_for_every_moving_H": 1.6}, "reverse at 125 °C": {"log10_per_second": {"HSE06": 2.5, "HISS": 1.0, "r²SCAN": 1.3, "r²SCAN+rVV10": 1.3, "RPBE": 1.4}, "spread_in_decades": 1.5, "rate_over_that_with_D_for_every_moving_H": 1.2}, "reverse at 400 °C": {"log10_per_second": {"HSE06": 7.0, "HISS": 6.1, "r²SCAN": 6.3, "r²SCAN+rVV10": 6.3, "RPBE": 6.3}, "spread_in_decades": 0.9, "rate_over_that_with_D_for_every_moving_H": 1.2}}, "electrons_in_HSE06": {"gap of Si₀.₇₅Ge₀.₂₅, eV": 0.9, "start": {"iao_charges": {"H232": -0.17, "N233": -0.83, "H234": 0.28, "H235": 0.3, "H236": 0.28, "Si122": 1.2}, "localised orbitals over the valence edge of Si₀.₇₅Ge₀.₂₅": [{"eV": -2.07, "spin": "both", "filling": 1.0, "largest_shares": {"N233": 0.43}}]}, "top": {"iao_charges": {"H232": -0.33, "N233": -0.74, "H234": 0.35, "H235": 0.34, "H236": 0.32, "Si122": 1.38}, "localised orbitals over the valence edge of Si₀.₇₅Ge₀.₂₅": [{"eV": 0.06, "spin": "both", "filling": 1.0, "largest_shares": {"H232": 0.19, "Ge105": 0.11, "Si113": 0.1, "Si118": 0.06}}]}, "end": {"iao_charges": {"H232": 0.02, "N233": -0.95, "H234": 0.31, "H235": 0.32, "H236": -0.01, "Si122": 1.42}}}, "ends_in_HSE06": {"start": [{"atom": "H232", "bonds_angstrom": {"Si122": 1.478}}, {"atom": "N233", "bonds_angstrom": {"H236": 1.009, "H234": 1.009, "H235": 1.013}, "bond_angles_degrees": [106.3, 107.3, 107.7]}, {"atom": "H234", "bonds_angstrom": {"N233": 1.009}}, {"atom": "H235", "bonds_angstrom": {"N233": 1.013}}, {"atom": "H236", "bonds_angstrom": {"N233": 1.009}}, {"atom": "Si122", "bonds_angstrom": {"H232": 1.478, "O228": 1.619, "O189": 1.624, "Si113": 2.331}, "bond_angles_degrees": [103.7, 106.3, 107.6, 112.1, 112.4, 114.0]}], "end": [{"atom": "H232", "bonds_angstrom": {"H236": 0.743}}, {"atom": "N233", "bonds_angstrom": {"H234": 1.01, "H235": 1.013, "Si122": 1.709}, "bond_angles_degrees": [107.6, 112.8, 115.3]}, {"atom": "H234", "bonds_angstrom": {"N233": 1.01}}, {"atom": "H235", "bonds_angstrom": {"N233": 1.013}}, {"atom": "H236", "bonds_angstrom": {"H232": 0.743}}, {"atom": "Si122", "bonds_angstrom": {"O228": 1.621, "O189": 1.625, "N233": 1.709, "Si113": 2.356}, "bond_angles_degrees": [106.9, 106.9, 107.9, 110.4, 111.0, 113.7]}]}, "near_atoms_in_HSE06_angstrom": {"start": {"H236": [0.74, 1.82, 1.68], "N233": [0.87, 2.67, 2.2], "H232": [0.92, -0.06, 0.81], "H234": [1.34, 3.33, 1.6], "H235": [1.5, 2.45, 2.96], "Si122": [2.22, -0.14, 0.1], "O193": [-0.45, 2.13, -0.8], "Si113": [1.63, -0.09, -2.15], "O205": [-0.41, -2.59, -1.05], "O207": [-2.32, 1.66, 0.91], "Si118": [0.39, 1.92, -2.21], "O175": [-2.09, -0.84, 1.92], "O176": [-2.96, -0.35, -0.58], "Si142": [-2.92, 0.16, 0.94], "Si117": [0.51, -2.14, -2.34], "Si155": [-1.63, 2.84, 0.04], "O202": [0.12, -1.9, 2.58], "O228": [3.09, 1.15, 0.53], "O189": [2.91, -1.54, 0.57], "Si130": [-0.97, -0.84, 3.11], "O163": [-0.62, 0.73, 3.33], "O177": [-1.13, 4.02, 1.02], "Si116": [-3.73, -0.12, -2.04], "Si154": [3.71, 2.59, 0.15], "O197": [2.74, 3.5, -0.77], "Si157": [3.81, -2.76, 0.02], "O194": [-1.95, 3.08, 3.37], "Si132": [-1.34, 4.33, 2.59], "O222": [3.88, 3.4, 1.53], "H129": [2.29, 1.1, 4.75], "O128": [2.67, 1.95, 4.54], "O190": [-0.09, 4.97, 3.37], "Si156": [3.94, 4.47, 2.75], "O191": [2.52, 5.14, 3.18]}, "top, those over 0.1 Å from the start": {"H236": [0.0, 0.0, 0.0], "N233": [0.72, -0.05, 0.75], "H232": [-0.27, 0.01, -1.61], "H234": [0.61, 0.74, 1.38], "H235": [0.58, -0.92, 1.29], "Si122": [2.32, -0.09, -0.13], "O193": [-0.29, 2.3, -0.76], "Si113": [1.52, -0.06, -2.29], "O205": [-0.26, -2.6, -1.0], "O207": [-2.22, 1.63, 0.88], "Si155": [-1.53, 2.87, 0.08], "O202": [0.06, -1.91, 2.68], "O228": [3.02, 1.22, 0.46], "O189": [2.95, -1.46, 0.46], "Si130": [-1.05, -0.82, 3.2], "O177": [-0.98, 3.9, 1.18], "O197": [2.8, 3.59, -0.82], "H129": [2.22, 1.21, 4.74], "O190": [-0.08, 4.79, 3.49]}, "end, those over 0.1 Å from the start": {"H236": [-0.8, -0.39, -0.6], "N233": [1.23, 0.41, 1.29], "H232": [-0.35, -0.33, -0.02], "H234": [0.77, 1.29, 1.11], "H235": [1.59, 0.44, 2.24], "Si122": [2.41, -0.05, 0.14], "O205": [-0.4, -2.69, -1.1], "O176": [-3.06, -0.41, -0.57], "O228": [3.6, 1.05, 0.19], "O177": [-0.96, 3.83, 1.15], "Si154": [3.88, 2.64, 0.07], "O194": [-2.06, 3.06, 3.4], "O222": [3.81, 3.32, 1.53], "H129": [2.16, 1.27, 4.96], "O190": [-0.04, 4.72, 3.44]}}, "run_times": ["r²SCAN relaxation in our DFT code (231 atoms): 51 s on 16 vCPUs (AMD EPYC).", "r²SCAN single point with a search for lower states in our DFT code, 4 runs (231 to 235 atoms): 155 to 497 s each on 16 vCPUs (AMD EPYC, Intel Xeon).", "sketches of the reaction's routes from a model of springs: 5 s on 2 vCPUs (AMD EPYC).", "searches for saddles and their ends with a learned potential, and not DFT (235 atoms): 140 s on one shared H100.", "r²SCAN single point in our DFT code, 4 runs (235 atoms): 39 to 86 s each on 16 vCPUs (AMD EPYC, Intel Xeon).", "r²SCAN relaxation of a reaction's end in our DFT code, 8 runs (235 atoms): 93 to 498 s each on 16 vCPUs (AMD EPYC, AMD EPYC 9755, Intel Xeon, Intel Xeon 6975P-C).", "search of the reaction's routes with the learned potential PET-MAD (235 atoms): 833 s on 16 vCPUs (AMD EPYC).", "r²SCAN elastic band in our DFT code (235 atoms): 2,316 s on 16 vCPUs (Intel Xeon).", "HSE06 relaxation in our DFT code (231 atoms): 279 s on 16 vCPUs (AMD EPYC).", "HSE06 single point with a search for lower states in our DFT code (231 atoms): 31 s on one H200.", "HSE06 relaxation of a reaction's end in our DFT code, 2 runs (235 atoms): 308 to 1,337 s each on 16 vCPUs (AMD EPYC, Intel Xeon).", "HSE06 elastic band in our DFT code (235 atoms): 8,271 s on 32 vCPUs (Intel Xeon).", "HSE06 single point with a search for lower states in our DFT code, 3 runs (235 atoms): 34 to 38 s each on one H100.", "HISS single point with a search for lower states in our DFT code, 3 runs (235 atoms): 47 to 49 s each on one H100.", "HISS single point with a search for lower states in our DFT code (231 atoms): 48 s on one H200.", "RPBE single point with a search for lower states in our DFT code, 4 runs (231 to 235 atoms): 91 to 307 s each on 16 vCPUs (AMD EPYC, Intel Xeon).", "r²SCAN+rVV10 single point with a search for lower states in our DFT code, 4 runs (231 to 235 atoms): 125 to 305 s each on 16 vCPUs (AMD EPYC, AMD EPYC 9755, Intel Xeon).", "r²SCAN displacements of hydrogen in our DFT code, 3 runs (235 atoms): 311 to 1,963 s each on 16 vCPUs (AMD EPYC, Intel Xeon)."]}